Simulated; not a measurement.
{"formula": "MnGeO3", "space_group": "Pbca", "property": "relaxed structure and ground state", "method": {"name": "r²SCAN+D3", "program": "dft", "in_general": "The crystal is relaxed with density functional theory in a plane-wave PAW code, using r²SCAN+D3, with spin. That is r²SCAN, a meta-GGA functional, with the D3(BJ) correction for dispersion forces. DFT starts from a learned potential's guess (PET-MAD or PET-OMat) where that lies near the starting structure, and from the starting structure too where the guess goes far. A few collinear magnetic orders are tried wherever a moment survives, and the relaxation keeps the starting symmetry unless such an order lowers it. All this is at 0 K, for perfectly ordered crystals, without zero-point energy, spin–orbit coupling or a Hubbard U. D3 adds an attraction between pairs of atoms, whose strength goes by their elements and their numbers of neighbours. It is used with Becke–Johnson damping and without its three-body term. D4 has one, but its pair terms differ too, since they depend on charges and have other fitted numbers. In the binding between layers, chains or molecules, that difference outweighed the triples in about half of 38 crystals that we compared. For some elements the pairs' strength can change abruptly with the number of neighbours, which put steps of up to 75 meV per atom in the energies of their measured crystals as we scaled the cells. Such steps turned up with Cr, Mn, Fe, Co, Ni, Ge, Mo, Tc, Ru, Pd, In, Sn, W, Re, Tl and Pb, though seldom with some of them."}, "notes": ["The dispersion term of r²SCAN+D3 can change abruptly with an atom's number of neighbours. As we scaled measured crystals' cells, this put steps of up to 75 meV per atom in the energies of some with Mn, and of up to 5 meV per atom in the energies of some with Ge. We didn't check this crystal or its elements' references for such a step. One could make its cell and energy wrong."], "caution": "Some of these results are doubtful; see the notes after them.", "values": {"volume_Å3_per_atom": 12.05, "density_g_per_cm3": 4.84, "formation_energy_eV_per_atom": -1.927, "band_gap_eV": 1.14, "least_direct_gap_eV": 1.18, "magnetic_order": "antiferromagnetic", "net_spin_moment_μB_per_formula_unit": 0.0, "largest_atomic_spin_moment_μB": 4.14}, "structure": {"cell": {"a": 5.445, "b": 19.251, "c": 9.196}, "sites": [["Mn", "8c", 0.141, 0.1233, 0.1538], ["Mn", "8c", 0.1515, 0.1225, 0.5157], ["Ge", "8c", 0.0347, 0.7294, 0.6567], ["Ge", "8c", 0.2013, 0.0278, 0.8371], ["O", "8c", 0.0223, 0.6806, 0.1606], ["O", "8c", 0.0435, 0.6904, 0.488], ["O", "8c", 0.1128, 0.5554, 0.685], ["O", "8c", 0.1754, 0.5688, 0.9858], ["O", "8c", 0.1826, 0.1933, 0.7225], ["O", "8c", 0.1955, 0.5628, 0.3389]], "relaxed_in": "r²SCAN+D3", "starting_structure": "a calculated one from the Materials Project", "before_relaxation": {"space_group": "Pbca", "cell": {"a": 5.474, "b": 19.251, "c": 9.21}, "sites": [["Mn", "8c", 0.1404, 0.1235, 0.1537], ["Mn", "8c", 0.1486, 0.1225, 0.5171], ["Ge", "8c", 0.0368, 0.7293, 0.6567], ["Ge", "8c", 0.1989, 0.0273, 0.8374], ["O", "8c", 0.0247, 0.6803, 0.16], ["O", "8c", 0.0458, 0.6894, 0.4887], ["O", "8c", 0.1146, 0.555, 0.6852], ["O", "8c", 0.1773, 0.5692, 0.9854], ["O", "8c", 0.1793, 0.1936, 0.7212], ["O", "8c", 0.1948, 0.5635, 0.3398]]}}, "notes_on_the_results": {"notes": ["Relaxed MnGeO₃: space group Pbca, 80 atoms in the primitive cell, 12.05 Å³ per atom, 4.84 g/cm³", "Neighbours: Mn1 has 6 O at 2.09 to 2.25 Å [MnO₆ octahedron, angles 80 to 99°]. Mn2 has 6 O at 2.06 to 2.39 Å [MnO₆ octahedron, uneven bonds, angles 72 to 111°]. Ge1 and Ge2 have 4 O at 1.72 to 1.81 Å [GeO₄ tetrahedron, angles 96 to 117°]. O1 and O6 have 1 Ge at 1.73 to 1.74 Å and 3 Mn at 2.14 to 2.25 Å. O2 and O4 have 1 Ge at 1.72 Å and 2 Mn at 2.06 to 2.13 Å. O3 and O5 have 2 Ge at 1.77 to 1.81 Å (122 to 129° apart) and 1 Mn at 2.35 to 2.39 Å. The shortest Mn–Ge distance is 2.97 Å, Mn–Mn 3.09 Å and Ge–Ge 3.16 Å.", "Formation energy: −1.927 eV per atom, from antiferromagnetic δ-Mn (space group Im-3m, not its usual form), Ge (space group Fd-3m) and O₂ molecules.", "D3's coefficients for Mn aren't steady in this crystal. As its lengths go from 85% to 102%, their change moves D3's energy by 34 meV per atom, by the program s-dftd3. In our tests of HSE06+D3, crystals in which it moved by over 8 meV per atom typically came out 2% larger in volume than in r²SCAN+rVV10, and others 3% smaller. So this cell and its energy may be false.", "Magnetism: antiferromagnetic, with no net moment. Spins are opposed in all of the Mn1–Mn2 pairs at 3.09 Å and in all at 3.19 Å. The moments within atomic spheres, whose radii are about 0.4 of each atom's shortest bond and so grow with it, are Mn1 ±4.14, Mn2 ±4.10 μB.", "This is the lowest state found from 85 collinear starts. On the structure relaxed from parallel spins, rougher runs with fewer k-points give the states these energies in meV per Mn, by the share of pairs that are opposed: this order (all of Mn1–Mn2 at 3.12 Å, all of Mn1–Mn1 at 3.25 Å, all of Mn2–Mn2 at 4.99 Å, none of Mn1–Mn2 at 5.02 Å and all at 5.04 Å), −14.9; all of Mn1–Mn2 at 3.12 Å, all of Mn1–Mn1 at 3.25 Å, all of Mn2–Mn2 at 4.99 Å, none of Mn1–Mn2 at 5.02 Å and none at 5.04 Å, −14.9; all of Mn1–Mn2 at 3.12 Å, 3/4 of Mn1–Mn1 at 3.25 Å, 3/4 of Mn2–Mn2 at 4.99 Å, 1/4 of Mn1–Mn2 at 5.02 Å and 3/4 at 5.04 Å, −14.2; parallel, 0. With each relaxed and with the full k-points, this state lies 16.2 meV per Mn below parallel spins. The list leaves out further states, from −14.2 up.", "Band gap (r²SCAN+D3): 1.14 eV, indirect, from the zone-boundary point k = (0.5, 0, 0) to Γ. The least direct gap is 1.18 eV, at Γ. Here k is in the reciprocal axes of the conventional cell."], "on_the_method": {"caveats": ["D3's coefficients for Mn aren't steady in this crystal. As its lengths go from 85% to 102%, their change moves D3's energy by 34 meV per atom, by the program s-dftd3. In our tests of HSE06+D3, crystals in which it moved by over 8 meV per atom typically came out 2% larger in volume than in r²SCAN+rVV10, and others 3% smaller. So this cell and its energy may be false.", "D3's coefficients change steeply with this crystal's size, which may have given it a false cell, energy, modulus or magnetic order."]}}, "run_times": {"this_calculation": ["The learned potential PET-OMat, first guess at the structure, which DFT may not use (80 atoms): 13 s on 4 vCPUs (AMD EPYC).", "r²SCAN+D3 single point, 93 runs (spin-polarised): from 17 s to 3.9 min (both of those: 80 atoms, 12 k-points, light settings) on 16 vCPUs, summing to 1.9 h.", "r²SCAN+D3 relaxation, 4 runs (80 atoms, spin-polarised): from 59 s to 3.4 min (both of those: 12 k-points, 5 steps) on 16 vCPUs, summing to 8.5 min.", "r²SCAN+D3 single point with band energies, 2 runs (80 atoms, 40 k-points, spin-polarised): 3.1 min (bands at 23 k-points) and 3.4 min (bands at 9 k-points) on 16 vCPUs (AMD EPYC).", "s-dftd3, D3 dispersion energies at several volumes (80 atoms): 1 s on 4 vCPUs (AMD EPYC).", "Together these used 35 vCPU-hours."]}}